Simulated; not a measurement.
{"formula": "CuInO(PO4)", "space_group": "Pnma", "property": "lattice thermal conductivity", "of": {"temperature_K": 600}, "method": {"name": "the phonons' Boltzmann equation with three-phonon, four-phonon and isotope scattering but none by spins, and wave-like tunnelling between branches, on forces from r²SCAN", "program": "The DFT code, and phono3py 4.13, with our own scripts for the force constants, the four-phonon rates and the isotopes' scattering", "known_error": "In our test of r²SCAN near 300 K on 7 crystals with such strongly damped phonons, it was typically a factor of 1.4 from the measured value, and mostly too low. None of those was a metal or a magnet, or held hydrogen. Our first tests had four-phonon rates from the quartic constants alone. With this record's method, on r²SCAN's or r²SCAN+rVV10's forces from the DFT code, 68 crystals' conductivities near 300 K lay a median of 12% above their measured values, and missed them by a factor of 1.3 on average. Most of those have no molecular ion."}, "notes": ["The conductivity is a mean over directions, for the perfect lattice as it is at 0 K, whether or not that survives to this temperature.", "The force constants were fitted to the forces in 22 randomly displaced supercells, with Born charges found by perturbation theory with PBEsol+U, on the crystal as relaxed in that, with a U of 7 eV on Cu.", "The strongest bonds set the cubic forces' share, which says little of a loosely held atom.", "The carriers' medians are weighted by the heat that each mode carries, and that of the free path needn't be the product of the other two. These medians follow whichever modes still carry the heat, so more scattering can raise them.", "Branches are counted from the lowest at each wavevector.", "The phonons' mesh has 175 wavevectors, and a listed mode's share of the heat is that of all its equivalent wavevectors together. The modes nearest Γ also stand for the longer waves that the mesh misses, so their shares, and those of the lowest frequencies, depend on the mesh. The four-phonon rates are sampled at random, so the lifetime and share of a mode that is scattered mostly that way can be far off.", "Tunnelling between branches is in the conductivity, and is left out of the shares of the heat and of the medians.", "The grains' walls are taken to scatter every phonon. The values by axis within one grain have the bulk crystal's tunnelling.", "An element's sites are numbered in the order in which the structure lists them.", "The heat capacity and the diffusivity too are the vibrations' alone.", "Wavevectors q are in the reciprocal axes of the conventional cell.", "The remaining notes are on the crystal's structure and ground state.", "r²SCAN can choose the wrong magnetic order, or give one to a crystal that really has none."], "caution": "Some of these results are doubtful; see the notes after them.", "structure": {"cell": {"a": 7.84, "b": 6.645, "c": 7.277}, "sites": [["Cu", "4a", 0, 0, 0], ["In", "4c", 0.1774, 0.25, 0.2874], ["P", "4c", 0.3951, 0.25, 0.8583], ["O", "4c", 0.0681, 0.25, 0.5489], ["O", "4c", 0.2457, 0.25, 0.9925], ["O", "4c", 0.4319, 0.25, 0.3762], ["O", "8d", 0.1215, 0.563, 0.2308]], "relaxed_in": "r²SCAN", "starting_structure": "a measured one from the Crystallography Open Database"}, "values": {"conductivity_W_per_m_K": 2.4, "conductivity_by_axis_W_per_m_K": {"a": 1.9, "b": 3.0, "c": 2.2}, "isotopically_pure_conductivity_W_per_m_K": 2.4, "conductivity_in_100_nm_grains_W_per_m_K": 2.0, "conductivity_by_axis_within_one_100_nm_grain_W_per_m_K": {"a": 1.6, "b": 2.4, "c": 1.9}, "frequency_below_which_heat_is_carried_in_100_nm_grains_cm-1": {"50%": 66, "90%": 243}, "percent_of_heat_by_the_lowest_three_branches_in_100_nm_grains": 58, "lattice_thermal_diffusivity_mm2_per_s": 0.76, "isochoric_heat_capacity_MJ_per_m3_K": 3.1, "heat_carriers": {"median_free_path_nm": 18, "median_speed_km_per_s": 2.7, "median_lifetime_ps": 4.1, "percent_of_heat_capacity_that_carries_half_the_heat": 0.5}, "frequency_below_which_heat_is_carried_cm-1": {"50%": 57, "90%": 167}, "percent_of_heat_by_frequency_cm-1": {"0 to 50": 38, "50 to 100": 38, "100 to 150": 12, "150 to 200": 4, "200 to 250": 1, "250 to 300": 1, "300 to 350": 1, "over 350": 5}, "percent_of_heat_by_branch": {"1": 29, "2": 24, "3": 13, "4": 1, "5": 5, "6": 2, "7 to 96": 25}, "modes_that_carry_the_most_heat": [{"branch": 1, "at": "q = (0, 1/7, 0)", "equivalent_wavevectors": 2, "frequency_cm-1": 20, "speed_km_per_s": 2.7, "lifetime_ps": 69, "percent_of_heat": 5.2}, {"branch": 2, "at": "q = (0, 1/7, 0)", "equivalent_wavevectors": 2, "frequency_cm-1": 26, "speed_km_per_s": 3.6, "lifetime_ps": 32, "percent_of_heat": 4.3}, {"branch": 3, "at": "q = (0, 1/7, 0)", "equivalent_wavevectors": 2, "frequency_cm-1": 52, "speed_km_per_s": 7.0, "lifetime_ps": 6.5, "percent_of_heat": 3.2}, {"branch": 2, "at": "q = (1/5, 1/7, 1/5)", "equivalent_wavevectors": 8, "frequency_cm-1": 52, "speed_km_per_s": 3.6, "lifetime_ps": 6.0, "percent_of_heat": 3.1}, {"branch": 3, "at": "q = (1/5, 0, 0)", "equivalent_wavevectors": 2, "frequency_cm-1": 50, "speed_km_per_s": 5.6, "lifetime_ps": 7.0, "percent_of_heat": 2.9}, {"branch": 1, "at": "q = (1/5, 1/7, 0)", "equivalent_wavevectors": 4, "frequency_cm-1": 38, "speed_km_per_s": 3.4, "lifetime_ps": 11, "percent_of_heat": 2.6}, {"branch": 2, "at": "q = (0, 0, 1/5)", "equivalent_wavevectors": 2, "frequency_cm-1": 32, "speed_km_per_s": 3.2, "lifetime_ps": 18, "percent_of_heat": 2.6}, {"branch": 1, "at": "q = (1/5, 0, 0)", "equivalent_wavevectors": 2, "frequency_cm-1": 22, "speed_km_per_s": 2.5, "lifetime_ps": 31, "percent_of_heat": 2.5}], "heat_capacity_weighted_anharmonic_linewidth_percent_of_frequency": 4.3, "cubic_forces_at_classical_thermal_displacements_percent_of_harmonic": 20, "four_phonon_percent_of_heat_carrying_phonons_scattering": 19, "tunnelling_percent_of_conductivity": 23}, "ground_state": {"method": "r²SCAN", "program": "dft", "energy_above_hull_meV_per_atom": 15, "magnetic_order": "antiferromagnetic"}, "notes_on_the_results": {"notes": ["The isotopes' scattering is by Tamura's formula, with each atom's density of modes from our own sum over 10,416 wavevectors, in place of phono3py's widths.", "The four-phonon rates are our own sum of the golden rule. Beside the quartic constants, their amplitude has the cubic ones in second order, which cancel much of the quartic term where stiff bonds swing.", "Resonances, which the three-phonon rates already count, are subtracted from the four-phonon ones, and a rate that then falls below zero is set to zero.", "The forces are those of the antiferromagnetic state that was calculated, at 0 K. Its spins then have less symmetry than the crystal, so the fit averages the force constants over their domains, and misses the harmonic forces by 0.7%. Heat that the spins carry is left out, and so is their scattering of phonons. That scattering would lower the lattice's part, above all where the spins are disordered. In our test at 300 K, MnF₂, MnO and MnTe, and NiO and Fe₂O₃ with a U, came out at 0.7 to 1.4 times their measured conductivities, but Cr₂O₃ at 3.4 times.", "The mean conductivity may not be converged, since in the relaxation-time approximation it changes by 12% between a coarser mesh of phonons and this one.", "The value along a is rough, since in the relaxation-time approximation it changes by 21% between a coarser mesh of phonons and this one.", "The conductivity would be 22% higher without four-phonon scattering, and unchanged in the relaxation-time approximation.", "Our own correction for the longest sound waves, which phono3py's mesh samples poorly, gives 14% of the conductivity.", "Tunnelling isn't calculated again for the mean values without four-phonon scattering, with one isotope of each element and in grains, but is held at 0.55 W/(m K).", "By the fitted force constants, the lowest optical mode at Γ is 59 cm⁻¹, with 37% of its kinetic energy on In, 33% on O (19% on O1 and 14% on O4) and 24% on Cu; and the lowest mode of the waves that double the cell, at q = (1/2, 0, 0), is 49 cm⁻¹, moving the atoms mostly along b, with 40% of its kinetic energy on In, 25% on O, 25% on Cu and 10% on P.", "At 600 K its phonons are strongly damped. Heat then also shifts their frequencies, which is left out, and can change the value by a third or more.", "A separate calculation of its harmonic spectrum, by frozen waves, found no imaginary mode at its own wavevectors.", "The remaining notes are on the crystal's structure and ground state.", "Without a U, the gap in r²SCAN of a compound with moments on an open d shell can be several times too narrow."]}, "run_times": {"this_property": ["Drawing of randomly displaced supercells: 4 s on 4 vCPUs (Intel Xeon).", "r²SCAN single point, 26 runs (spin-polarised): from 77 s (192 atoms, 4 k-points) to 8.6 min (320 atoms, 2×2×2 k-mesh) on 16 vCPUs (AMD EPYC), summing to 75 min.", "PBEsol+U single point, 3 runs (64 atoms, spin-polarised): from 19 s (18 k-points) to 35 s (54 k-points) on 16 vCPUs (AMD EPYC), summing to 81 s.", "PBEsol+U search for the lowest filling of the orbitals (64 atoms, 4 k-points, spin-polarised, light settings): 1.7 min on 4 vCPUs (AMD EPYC).", "PBEsol+U relaxation (64 atoms, 18 k-points, spin-polarised, 7 steps): 56 s on 16 vCPUs (AMD EPYC).", "PBEsol+U single point with band energies, 2 runs (64 atoms, 54 k-points, spin-polarised): 69 s (bands at 35 k-points) and 1.8 min (bands at 59 k-points) on 16 vCPUs (AMD EPYC).", "PBEsol+U DFPT permittivity and Born charges with their ground state (64 atoms, 24 k-points, 32-point k-mesh for the field's response in a reduced basis, spin-polarised): 20 min on 32 vCPUs (AMD EPYC).", "phono3py and our own script, phonon Boltzmann transport with three-phonon scattering and randomly sampled four-phonon processes, after a fit of force constants to given forces (32 atoms, 175 three-phonon q-points): 15 min on 16 vCPUs (AMD EPYC).", "Together these used 36 vCPU-hours."]}}